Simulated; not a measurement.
{"formula": "ZrTi3Fe2", "space_group": "P4/mmm", "property": "Bader charges", "method": {"name": "r²SCAN, with Bader's analysis of the density", "program": "our DFT code", "known_error": "In our tests on over 100 crystals, our DFT code's and VASP's mean charges of an element differed by 0.01 e in the median, and by about 0.3 e at most, in perchlorates, where our DFT code's match a calculation with all the electrons."}, "notes": ["Sites are numbered by element in the order of the structure's list, and are given only where an element's atoms differ by 0.05 e or more.", "A Bader charge is not an oxidation state: in a salt it's usually smaller, and in an alloy it also counts how the atoms share the space.", "Our own script averages the atoms' charges, and gives any maximum of the density on a bond between two like atoms of a non-metal or metalloid to those atoms.", "Electrons between the atoms, as in an electride, count as an atom's unless the density has a maximum there.", "The remaining notes are on the crystal's structure and ground state.", "r²SCAN puts the magnetic metals Cr, Fe and Co too low in energy beside many of their compounds, so one that has been made can seem unstable, most of all where that element is among its competing phases.", "r²SCAN can give a metal moments that are too large, or that the real one lacks, and can choose the wrong order."], "values": {"mean_charges_e": {"Zr": -0.08, "Ti": 0.96, "Fe": -1.4}, "charges_of_unlike_sites_e": {"Ti1": 1.23, "Ti2": 0.83}, "mean_basin_volumes_Å3": {"Zr": 21.9, "Ti": 11.9, "Fe": 17.8}}, "structure": {"cell": {"a": 3.036, "c": 10.119}, "sites": [["Zr", "1a", 0, 0, 0], ["Ti", "1d", 0.5, 0.5, 0.5], ["Ti", "2h", 0.5, 0.5, 0.2149], ["Fe", "2g", 0, 0, 0.3521]], "relaxed_in": "r²SCAN", "starting_structure": "a calculated one from the Alexandria database"}, "ground_state": {"method": "r²SCAN", "program": "our DFT code", "energy_above_hull_meV_per_atom": 58, "magnetic_order": "ferrimagnetic"}, "run_times": {"this_property": ["Our DFT code, r²SCAN single point with Bader charges (6 atoms, 1,024 k-points, spin-polarised): 2.1 min on 4 vCPUs (Intel Xeon)."]}}